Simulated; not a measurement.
{"formula": "HgCd2Te2Se", "space_group": "Cmc2_1", "property": "point defect", "of": {"defect": "Se vacancy"}, "method": {"name": "DD-RSH-CAM supercell at one k-point, with the atoms held where r²SCAN+rVV10 left them after a search in PBEsol, and corrected for its size", "program": "VASP 6.6.1, with our DFT code for the band gap and the permittivities, and pydefect 0.10.1 for the correction", "known_error": "Seven anion vacancies' levels were 0.2 eV from measured ones on average."}, "notes": ["Charges from +2 to −2 were calculated, in a supercell of 48 atoms whose images lie 10.8 Å apart. There, at one mean-value k-point, away from Γ, VASP relaxed 14 defect structures with PBEsol, and then, with r²SCAN+rVV10, the best at each charge that the defect held. A relaxation stops, often at its first step in the second functional, once it is predicted to gain under 4 meV more in the first or 8 meV in the second, and that gain is counted. One that runs out of steps may have up to 50 meV left. The size correction (after Kumagai and Oba) uses a static permittivity of 12.6 to 13.7 by axis.", "VASP then ran DD-RSH-CAM on six of the defect's structures and on the perfect cell, with the atoms held. Those are the states that were stable in r²SCAN or might become so, and the hybrid hasn't tested any other charge. The valence-band top is the perfect cell's highest level, moved by r²SCAN's step from its k-point to the true top, and the gap of 1.3 eV is DD-RSH-CAM's by our DFT code. These values leave out spin–orbit coupling, which narrows the ground state's gap by 0.19 eV. DD-RSH-CAM's share of exact exchange falls from 100% at short range to 12% at long range, which is the inverse of the crystal's electronic permittivity, and is half way between at 0.4 Å.", "Only the nearest neighbours are listed, so longer bonds may be left out.", "The remaining notes are on the crystal's structure and ground state.", "Without spin–orbit coupling, a narrow gap in r²SCAN+rVV10 of a compound of Sb, Te, Hg or Tl can be too wide as well as too narrow.", "With spin–orbit coupling a gap in r²SCAN+rVV10 is usually too narrow, so it needn't be nearer the real one than the gap without."], "structure": {"cell": {"a": 13.528, "b": 7.801, "c": 7.404}, "sites": [["Hg", "4a", 0, 0.1631, 0], ["Cd", "8b", 0.158, 0.3232, 0.4751], ["Te", "8b", 0.1656, 0.3336, 0.8561], ["Se", "4a", 0, 0.1575, 0.361]], "relaxed_in": "r²SCAN+rVV10", "starting_structure": "a calculated one from the Alexandria database"}, "values": {"host_band_gap_eV": 1.35, "stable_charges": [2, 0], "transition_levels": [{"charges": "+2/0", "above_valence_band_eV": 0.71, "below_conduction_band_eV": 0.63}]}, "ground_state": {"method": "r²SCAN+rVV10", "program": "our DFT code", "energy_above_hull_meV_per_atom": 35, "magnetic_order": "none"}, "notes_on_the_results": {"notes": ["As the Fermi level rises through the gap, the defect's charge goes from +2 to 0. (+2/0) lies 0.71 eV above the valence-band top and 0.63 eV below the conduction-band bottom. It takes more than one electron at once (negative U), and there the charge +1 lies 0.54 eV higher. No negative state was found to be stable in the gap (though the crossing (0/−2) lies only 0.10 eV inside the conduction band).", "Counting from the valence-band top, the study from r²SCAN+rVV10's energies, in HSE06's gap of 1.0 eV, has (+2/0) at 0.33 eV. That puts (+2/0) 0.68 eV below HSE06's conduction-band bottom.", "At a charge of +2, its 2 nearest Cd (at first 2.64 Å away) move about 0.7 Å outwards, and its 2 nearest Hg (at first 2.67 to 2.70 Å away) move about 0.7 Å outwards. At a charge of 0, one Hg atom nearby moves 1.8 Å towards the site, and then has 1 Cd at 2.91 Å, 1 Hg at 3.20 Å, 1 Se at 3.24 Å and 1 Te at 3.45 Å."]}, "run_times": {"this_property": ["Our DFT code, r²SCAN DFPT permittivity and Born charges with their ground state (12 atoms, 5×5×5 k-mesh, further k-points of its own for the field's response): 9.0 min on 4 vCPUs (Intel Xeon Platinum 8488C).", "Our DFT code, RPA@r²SCAN dielectric matrix at one q-point with its ground state (12 atoms, 2 k-points, 1,630 empty bands, 150 eV screening cutoff): 71 s on 16 vCPUs (AMD EPYC).", "Our DFT code, DD-RSH-CAM single point (12 atoms, 36 k-points): 3.7 min on 16 vCPUs (AMD EPYC).", "Our DFT code, r²SCAN single point, 2 runs (12 atoms): 14 s (3×3×3 k-mesh) and 35 s (5×5×5 k-mesh) on 4 vCPUs (AMD EPYC).", "Our DFT code, r²SCAN single point with band energies (12 atoms, 72 k-points, bands at 76 k-points): 23 s on 16 vCPUs (AMD EPYC).", "Our DFT code, r²SCAN single point with band energies (12 atoms, 72 k-points, bands at 4 k-points): 23 s on 4 vCPUs (AMD EPYC).", "Our DFT code, HSE06 single point (12 atoms, 36 k-points): 2.3 min on 16 vCPUs (AMD EPYC).", "Our DFT code, r²SCAN single point with band energies (12 atoms, 60 k-points, bands at 4 k-points): 24 s on 4 vCPUs (AMD EPYC).", "Our DFT code, r²SCAN DFPT Γ-point phonons, permittivity and Born charges with their ground state (12 atoms, 5×5×5 k-mesh, further k-points of its own for the field's response): 3.7 min on 16 vCPUs (AMD EPYC).", "pydefect, finite-size charge corrections, 27 runs: 2 to 5 s each on 4 vCPUs, summing to 73 s.", "Its runs, timed or not, include those on the perfect crystal, and the semilocal search for the defect's structures."]}}